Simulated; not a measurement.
{"formula": "Cd2Ge2As3P", "space_group": "C2", "property": "point defect", "of": {"defect": "Ge on Cd's site"}, "method": {"name": "HSE06 supercell at one k-point, with the atoms held where r²SCAN+rVV10 left them after a search in PBEsol, and corrected for its size", "program": "VASP 6.6.1, with our DFT code for the band gap and the permittivities, and pydefect 0.10.1 for the correction", "known_error": "This sort of defect wasn't checked systematically, but donors' levels deeper than 0.1 eV were 0.3 eV from measured ones on average, and anion vacancies' 0.5 eV."}, "notes": ["Charges from +2 to 0 were calculated, in a supercell of 48 atoms whose images lie 10.9 Å apart. There, at one mean-value k-point, away from Γ, VASP relaxed nine defect structures with PBEsol, and then, with r²SCAN+rVV10, the best at each charge that the defect held. A relaxation stops, often at its first step in the second functional, once it is predicted to gain under 4 meV more in the first or 8 meV in the second, and that gain is counted. One that runs out of steps may have up to 50 meV left. The size correction (after Kumagai and Oba) uses a static permittivity of 13.7 to 14.2 by axis, from our DFT code's perturbation theory with r²SCAN. That functional gives this crystal a direct gap of only 0.45 eV, so the permittivity is a rough one, from a coarse k-mesh that avoids the points of high symmetry."], "caution": "Some of these results are doubtful; see the notes after them.", "values": {"host_band_gap_eV": 0.82, "stable_charges": [2, 1, 0], "further_charges_may_be_stable": true, "transition_levels": [{"charges": "+2/+1", "above_valence_band_eV": 0.65, "below_conduction_band_eV": 0.16}, {"charges": "+1/0", "above_valence_band_eV": 0.77, "below_conduction_band_eV": 0.04}]}, "structure": {"cell": {"a": 12.538, "b": 5.921, "c": 5.879, "beta": 117.47}, "sites": [["Cd", "4c", 0.1205, 0, 0.8608], ["Ge", "4c", 0.1236, 0.5125, 0.3781], ["As", "2a", 0, 0.2878, 0], ["As", "4c", 0.2505, 0.2608, 0.7244], ["P", "2b", 0, 0.7225, 0.5]], "relaxed_in": "r²SCAN+rVV10", "starting_structure": "a calculated one from the Open Quantum Materials Database"}, "ground_state": {"method": "r²SCAN+rVV10", "program": "our DFT code", "energy_above_hull_meV_per_atom": 2, "magnetic_order": "none"}, "notes_on_the_results": {"notes": ["VASP then ran HSE06 on three of the defect's structures and on the perfect cell, with the atoms held. Those are the states that were stable in r²SCAN or might become so, and the hybrid hasn't tested any other charge. The valence-band top is the perfect cell's highest level, moved by r²SCAN's step from its k-point to the true top, and the gap of 0.8 eV is HSE06's by our DFT code.", "As the Fermi level rises through the gap, the defect's charge goes from +2 to +1, then 0. (+2/+1) lies 0.65 eV above the valence-band top and 0.16 eV below the conduction-band bottom. (+1/0) lies 0.77 eV above the valence-band top and 0.04 eV below the conduction-band bottom. No negative state was found to be stable in the gap.", "Counting from the valence-band top, the study from r²SCAN+rVV10's energies, in the same gap, has (+2/+1) at 0.54 eV; (+1/0) at 0.68 eV.", "At a charge of +2, it has 1 P at 2.43 Å and 3 As at 2.49 to 2.52 Å, where Cd had 1 P at 2.55 Å and 3 As at 2.63 Å. At a charge of +1, with one unpaired electron and 54% of the atoms' spin on one Ge, one As and one P, it has 1 P at 2.49 Å and 3 As at 2.56 to 2.60 Å, where Cd had 1 P at 2.55 Å and 3 As at 2.63 Å. At a charge of 0, it has 1 P at 2.47 Å and 3 As at 2.62 Å, where Cd had 1 P at 2.55 Å and 3 As at 2.63 Å, and lies 0.3 Å off the site.", "No run was made at a negative charge, since the search stops where PBEsol shows no level of the defect's own for more electrons, so such a state isn't ruled out.", "Places off the site weren't searched at a charge of +2, and so small an ion may lie lower at one. Only the nearest neighbours are listed, so longer bonds may be left out.", "The charge +1 is stable by only 0.06 eV, which is within this method's error, so it may not be stable at all.", "The remaining notes are on the crystal's structure and ground state.", "In r²SCAN+rVV10, a gap as narrow as this crystal's is often half the real one, or less."]}, "run_times": {"this_property": ["Our DFT code, r²SCAN single point, 2 runs (8 atoms): 12 s (48 k-points) and 16 s (200 k-points) on 4 vCPUs (Intel Xeon 6975P-C).", "Our DFT code, r²SCAN single point with band energies, 3 runs (8 atoms): from 11 s (135 k-points, bands at 5 k-points) to 31 s (135 k-points, bands at 172 k-points) on 4 vCPUs, summing to 60 s.", "Our DFT code, HSE06 single point with band energies (8 atoms, 75 k-points, bands at 2 k-points): 69 s on 16 vCPUs (AMD EPYC).", "Our DFT code, r²SCAN DFPT permittivity and Born charges with their ground state (8 atoms, 50 k-points): 1.9 min on 16 vCPUs (AMD EPYC).", "Our DFT code, r²SCAN DFPT Γ-point phonons with their ground state (8 atoms, 50 k-points): 13 min on 16 vCPUs (AMD EPYC).", "pydefect, finite-size charge corrections, 8 runs: 2 s each on 4 vCPUs, summing to 16 s.", "Its runs, timed or not, include those on the perfect crystal, and the semilocal search for the defect's structures."]}}